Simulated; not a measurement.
{"formula": "Pd2AgAl", "space_group": "P4/mmm", "property": "plasma frequency and Fermi velocity", "method": {"name": "r²SCAN", "program": "The DFT code and BoltzTraP2 26.3.1", "known_error": "In our tests on 28 metals, its plasma frequencies missed the measured ones by 13% in the median and were mostly too high, most of all in the magnets Fe and FeSn, at 1.7 and 2.6 times the measured."}, "notes": ["BoltzTraP2 interpolated the bands from 312 irreducible k-points. The sums over the Fermi surface are at 300 K, without spin–orbit coupling. The plasma frequency is Drude's, unscreened. All electrons are taken to have one mean free path λ, which isn't calculated. Correlations that make electrons heavier are left out."], "structure": {"cell": {"a": 2.922, "c": 7.051}, "sites": [["Pd", "2g", 0, 0, 0.2832], ["Ag", "1c", 0.5, 0.5, 0], ["Al", "1d", 0.5, 0.5, 0.5]], "relaxed_in": "r²SCAN", "starting_structure": "a calculated one, made by putting other elements into a structure from the Materials Project or the Crystallography Open Database and relaxing it with the learned potential PET-OMat"}, "values": {"plasma_frequency_eV": 6.94, "rms_fermi_velocity_1e5_m_per_s": 9.92, "resistivity_times_mean_free_path_1e-16_ohm_m2": 10.9, "lowest_plasma_frequency_eV": 6.37, "highest_plasma_frequency_eV": 7.95, "resistivity_times_mean_free_path_along_best_axis_1e-16_ohm_m2": 9.03, "resistivity_times_mean_free_path_along_worst_axis_1e-16_ohm_m2": 12.1}, "ground_state": {"method": "r²SCAN", "program": "dft", "energy_above_hull_meV_per_atom": 2, "magnetic_order": "none"}, "notes_on_the_results": {"notes": ["The plasma frequency is 6.37 eV in the ab plane and 7.95 along c, with a root mean square of 6.94. On their own k-mesh, these sums have 0.28 states per eV and atom at the Fermi level.", "The resistivity times λ is 12.1 × 10⁻¹⁶ Ω m² in the ab plane and 9.03 along c, with a harmonic mean of 10.9."]}, "run_times": {"this_property": ["r²SCAN single point with band energies, 3 runs (4 atoms, 726 k-points): from 8 s (bands at 126 k-points) to 9 s (bands at 312 k-points) on 4 vCPUs (AMD EPYC), summing to 25 s.", "BoltzTraP2, band interpolation and Boltzmann transport, 2 runs (4 atoms, 3 bands): 7 s (126 irreducible k-points) and 7 s (312 irreducible k-points) on 4 vCPUs (AMD EPYC).", "Together these used 2.6 vCPU-minutes."]}}